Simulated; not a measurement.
{"property": "core-level binding energies and their shifts (XPS)", "surface": "hydroxylated monoclinic HfO₂(-111), with 2.3 terminal OH and 2.3 bridging OH per nm²", "species": "InCl3 (indium trichloride), adsorbed whole. 2 of its Cl are each bonded to 1 Hf of the surface; its In is bonded to 2 O of the surface.", "structure_from": "r²SCAN+rVV10 in our DFT code relaxed it, after a search with a learned potential. It's the lowest structure found in which the adsorbate stays whole, and its reactions, which may lead lower, weren't searched for. In that functional it lies at -2.93 eV from the clean slab and the free adsorbate.", "series": ["Core levels after adsorption of the compounds MCl3 on hydroxylated monoclinic HfO₂(-111), with 2.3 terminal OH and 2.3 bridging OH per nm², changing the central atom M", "Core levels after adsorption of InCl3 on hydroxylated crystalline oxides, changing the oxide", "Core levels after adsorption of InCl3 on the metals, nitrides and oxides that meet in selective deposition, changing the surface", "Core levels after adsorption of InCl3 on monoclinic HfO₂(-111), changing how the surface is ended"], "slab": "The slab was cut from the bulk crystal, with 3 trilayers, of which the lowest is held. Water was split on it, at places that were sought with the learned potential PET-MAD and ranked in r²SCAN+rVV10. Its back has the same ending, which is held too. Here its cell has 12 H, 78 O, 36 Hf, In and 3 Cl in all, on 1.31 nm², which makes 0.76 of the added species per nm². A terminal OH can lean over to bridge two Hf at almost no change of energy, so an adsorbate can move it. On the like face of ZrO₂ every OH is bridging.", "definition": "A binding energy is the energy that takes one electron out of that atom's core shell, with the other electrons relaxed and the nuclei held, as in the main line of an X-ray photoelectron spectrum (XPS). It counts from the clean face's vacuum level, with the substrate's own lines held where they are on the clean face, as spectra are aligned in practice. A measured spectrum counts from the sample's Fermi level, and so lies several eV lower, so it's the distances between the lines here, the substrate's included, that compare with one. A shift is this line less the other, so that a positive one is a higher binding energy. Its initial-state part is the change in the depth of the shell's Kohn–Sham level without a hole, and its final-state part is the rest, which is negative where the hole is better screened. Satellites, multiplets and vibrations are left out.", "method": "Plane-wave PAW DFT in VASP 6.6.1, in r²SCAN, HSE06 and PBEsol, all on that one structure, with a cutoff of 450 eV, real-space projectors, Gaussian smearing of 0.05 eV, the Γ point, and the Coulomb kernel cut off across the vacuum. The PAW files are H, O, Hf_sv_GW, In_d and Cl_GW. Each energy is the difference of two self-consistent total energies, with and without the hole (ΔSCF). The hole is spherical and has no spin, and the rest of the core is frozen. The runs have no spin. The electron leaves the slab. Our own classical correction turns the thin slab, with a hole in every cell, into a thick solid with one hole. It treats the hole as a charge in a layered dielectric (after Komsa and Pasquarello, Phys. Rev. Lett. 110, 095505, 2013), whose permittivity is the slab's own answer to a field in r²SCAN. With a hole the bands' fillings are held, with few or no empty bands, so VASP's warnings of too few bands and of their order are expected. The energy is minimised until a step gains under 3 meV, or for at most 16 steps (twice, if those still gain over 30), in PBEsol from the ground state's orbitals, and then in each other functional from the last one's. That aims at the state which grows out of the ground state, though where the hole pulls an empty level down, electrons can drift into it. Charges are Bader's, from critic2, and count the hole's own. They're only a rough guide to a shift, since a hole makes its atom's basin swell, and the border between two atoms of one element moves easily. So a species' gain of Bader electrons overstates what the hole draws from the slab, most of all where its atom is bonded to the surface. A bond here is a distance within about 0.4 Å of the sum of two covalent radii.", "scale": "The calculation gives only differences, so each functional is made to match one measured line of each element, which no shift depends on: In 3d5/2 at 443.9 eV from the Fermi level in indium (as given by the X-Ray Data Booklet), with HSE06 made to match r²SCAN on InMe3 gas instead; Cl 2p3/2 at 207.39 eV in HCl gas (as given by Beach, 1985); O 1s at 539.9 eV in H2O gas (as given by Ozaki et al., 2016); Hf 4f7/2 at 14.2 eV from the Fermi level in hafnium (as given by the X-Ray Data Booklet), with HSE06 made to match r²SCAN on HfCl4 gas instead. ", "known_errors": "Our lab check was on OH, water and small molecules on oxides, half of them on TiO₂. r²SCAN missed 14 measured shifts between two lines of one element in one sample by 0.30 eV on average, or 11% of their mean size (HSE06 by 0.31 eV and PBEsol by 0.29 eV), and by 1.1 at most, and had the right sign in 14 of the 14 of 0.2 eV or more. It missed 4 distances between lines of unlike elements by 0.34 eV on average, or 0.16% (HSE06 by 0.26 eV and PBEsol by 0.53 eV), and by 0.5 at most. That met our own marks. It had no case like this one, with such a species on this sort of substrate, so these values' errors may be larger. A transition metal's own line in a compound is less sure: r²SCAN missed 6 measured shifts of Ti, Cr, Fe and Co between gases by 0.45 eV on average, or 18% (HSE06 by 0.30 eV). The scale of In and Hf is set in a metallic crystal, and carries over to other materials less well. On such scales r²SCAN's binding energies of gases were off from measurements by -0.1 to +0.1 eV for Sn, -1.2 to -0.3 eV for Ti, -1.1 to -0.3 eV for Cr, +0.3 to +0.4 eV for Fe and +0.2 to +0.9 eV for Co (at most 0.3%), and no other element was tested. A distance between such a line and another element's has that error too, and shifts between like compounds should be surer. On the molecules by which we chose the PAW files, r²SCAN's shifts differed on average from those of all-electron PySCF, whose whole core relaxes, by 0.04 eV for In (2%; 3 molecules; 0.08 eV in the final-state part alone), 0.09 eV for Cl (3%; 7 molecules; 0.03 eV in the final-state part alone), 0.03 eV for O (2%; 8 molecules; 0.05 eV in the final-state part alone) and 0.04 eV for Hf (2%; 3 molecules; 0.25 eV in the final-state part alone). In tests on a few insulators and semiconductors, a line moved by 0.03 eV on average and 0.16 at most with the holes twice as far apart, at the same coverage (21 holes, in PBEsol); by 0.03 eV on average and 0.10 at most with a thicker slab (9 holes, in PBEsol); by 0.01 eV on average and 0.08 at most with a finer k-mesh (15 holes, in PBEsol); by 0.03 eV on average and 0.13 at most with a cutoff of 600 eV and exact projectors (9 holes, in r²SCAN). Between our thin slabs of one compound, the distance of the substrate's own lines from each other varies by up to about 0.4 eV (0.7 in SrTiO₃). No shift of a surface species from a free molecule was checked against measurements, and such a one also has the error of the face's vacuum level. The lines are for this coverage, and include the field of the species in the other cells. In three PBEsol tests outside metals, a quarter of the coverage moved a line by 0.14 to 0.37 eV, or 14 to 27% of the species' change to the vacuum level. A line also depends on its structure: bonds 0.02 Å shorter moved one molecule's Hf 4f by 0.22 eV.", "substrate": {"about": "Its own lines are of a hole on one atom near the clean slab's middle, which is only 5 Å under its outermost atoms, moved by their initial-state shifts to the mean of that element's atoms there.", "binding_energy_eV": {"Hf 4f7/2": {"r²SCAN": 21.33, "HSE06": 21.31, "PBEsol": 20.97}, "O 1s": {"r²SCAN": 535.2, "HSE06": 535.2, "PBEsol": 535.35}}, "standard_deviation_of_those_atoms'_levels_in_r²SCAN_eV": {"Hf": 0.05, "O": 0.21}, "electronic_permittivity_in_the_slab's_middle_in_r²SCAN": 4.5, "change_of_the_vacuum_level_from_the_clean_face's_in_r²SCAN_eV": 0.8}, "lines": [{"line": "In 3d5/2", "atom": "In1", "which_is": "In in InCl3, bonded to 3 Cl, and to 2 O of the surface", "atoms_like_it_with_itself": 1, "bond_lengths_ang": {"Cl": [2.35, 2.47, 2.54], "surface O": [2.12, 2.29]}, "height_over_the_clean_face's_outermost_heavy_atom_ang": 0.8, "binding_energy_eV": {"r²SCAN": 450.35, "HSE06": 450.4, "PBEsol": 450.17}, "shifts": [{"from": "free InCl3's In bonded to 3 Cl", "eV": {"r²SCAN": -2.94, "HSE06": -2.94, "PBEsol": -2.99}, "initial-state_part_in_r²SCAN_eV": -1.64, "final-state_part_in_r²SCAN_eV": -1.3}], "in_r²SCAN": {"bader_charge_without_and_with_the_hole_e": [1.79, 2.18], "species'_gain_of_bader_electrons_with_the_hole": 0.28, "correction_for_the_hole's_images_already_included_eV": 2.65}}, {"line": "Cl 2p3/2", "atom": "Cl2", "which_is": "Cl in InCl3, bonded to In, and to Hf of the surface", "atoms_like_it_with_itself": 2, "bond_lengths_ang": {"In": [2.47], "surface Hf": [2.71]}, "height_over_the_clean_face's_outermost_heavy_atom_ang": 0.9, "binding_energy_eV": {"r²SCAN": 203.75, "HSE06": 203.76, "PBEsol": 203.75}, "shifts": [{"from": "free InCl3's Cl bonded to In", "eV": {"r²SCAN": -2.17, "HSE06": -2.17, "PBEsol": -2.2}, "initial-state_part_in_r²SCAN_eV": -0.93, "final-state_part_in_r²SCAN_eV": -1.24}], "in_r²SCAN": {"bader_charge_without_and_with_the_hole_e": [-0.64, 0.06], "species'_gain_of_bader_electrons_with_the_hole": 0.21, "range_of_the_like_atoms'_initial-state_shifts_from_this_one_eV": [0.0, 0.13], "correction_for_the_hole's_images_already_included_eV": 2.63}}, {"line": "Cl 2p3/2", "atom": "Cl3", "which_is": "Cl in InCl3, bonded to In", "atoms_like_it_with_itself": 1, "bond_lengths_ang": {"In": [2.35]}, "height_over_the_clean_face's_outermost_heavy_atom_ang": 2.7, "binding_energy_eV": {"r²SCAN": 203.42, "HSE06": 203.43, "PBEsol": 203.44}, "shifts": [{"from": "free InCl3's Cl bonded to In", "eV": {"r²SCAN": -2.51, "HSE06": -2.49, "PBEsol": -2.52}, "initial-state_part_in_r²SCAN_eV": -1.52, "final-state_part_in_r²SCAN_eV": -0.99}], "in_r²SCAN": {"bader_charge_without_and_with_the_hole_e": [-0.6, 0.11], "species'_gain_of_bader_electrons_with_the_hole": 0.19, "correction_for_the_hole's_images_already_included_eV": 2.88}}, {"line": "O 1s", "atom": "O4", "which_is": "surface O bonded to 3 Hf, and to In of the species", "atoms_like_it_with_itself": 1, "bond_lengths_ang": {"Hf": [2.13, 2.17, 2.28], "species In": [2.29]}, "height_over_the_clean_face's_outermost_heavy_atom_ang": -1.4, "binding_energy_eV": {"r²SCAN": 535.07, "HSE06": 535.08, "PBEsol": 535.2}, "shifts": [{"from": "the substrate's own line", "eV": {"r²SCAN": -0.14, "HSE06": -0.12, "PBEsol": -0.14}, "initial-state_part_in_r²SCAN_eV": -0.14, "final-state_part_in_r²SCAN_eV": 0.0}], "in_r²SCAN": {"bader_charge_without_and_with_the_hole_e": [-1.32, -0.82], "correction_for_the_hole's_images_already_included_eV": 2.4}}, {"line": "Hf 4f7/2", "atom": "Hf5", "which_is": "surface Hf bonded to 6 O, and to Cl of the species", "atoms_like_it_with_itself": 2, "bond_lengths_ang": {"O": [2.05, 2.08, 2.09, 2.1, 2.27, 2.28], "species Cl": [2.71]}, "height_over_the_clean_face's_outermost_heavy_atom_ang": -1.8, "binding_energy_eV": {"r²SCAN": 21.43, "HSE06": 21.42, "PBEsol": 21.06}, "shifts": [{"from": "the substrate's own line", "eV": {"r²SCAN": 0.1, "HSE06": 0.11, "PBEsol": 0.08}, "initial-state_part_in_r²SCAN_eV": 0.07, "final-state_part_in_r²SCAN_eV": 0.03}], "in_r²SCAN": {"bader_charge_without_and_with_the_hole_e": [2.64, 2.77], "range_of_the_like_atoms'_initial-state_shifts_from_this_one_eV": [0.0, 0.1], "correction_for_the_hole's_images_already_included_eV": 2.34}}, {"line": "O 1s", "atom": "O6", "which_is": "surface O bonded to H and Hf, and to In of the species", "atoms_like_it_with_itself": 1, "bond_lengths_ang": {"H": [0.96], "Hf": [2.11], "species In": [2.12]}, "height_over_the_clean_face's_outermost_heavy_atom_ang": 0.1, "binding_energy_eV": {"r²SCAN": 536.7, "HSE06": 536.69, "PBEsol": 536.69}, "shifts": [{"from": "the substrate's own line", "eV": {"r²SCAN": 1.5, "HSE06": 1.49, "PBEsol": 1.34}, "initial-state_part_in_r²SCAN_eV": 0.52, "final-state_part_in_r²SCAN_eV": 0.98}], "in_r²SCAN": {"bader_charge_without_and_with_the_hole_e": [-1.28, -0.81], "correction_for_the_hole's_images_already_included_eV": 2.55}}], "agreement_of_the_functionals": {"shifts_whose_sign_they_agree_on": 5, "shifts_whose_sign_they_disagree_on": 0, "other_shifts_within_0.1_eV_of_zero_in_one_or_more": 1, "their_mean_span": "0.05 eV, or 3% of the shifts' mean size"}, "clean_face's_top_atoms'_binding_energies_in_r²SCAN_eV": ["O bonded to H and Hf, 0.0 Å deep: 535.96", "Hf bonded to 7 O, 1.9 Å deep: 21.28", "Hf bonded to 7 O, 2.2 Å deep: 21.59", "O bonded to H and 2 Hf, 0.6 Å deep: 536.22", "O bonded to 3 Hf, 1.3 Å deep: 534.75", "O bonded to 3 Hf, 1.2 Å deep: 535.15", "Hf bonded to 6 O, 1.9 Å deep: 21.52", "O bonded to 4 Hf, 2.8 Å deep: 535.51", "O bonded to 3 Hf, 2.0 Å deep: 534.75", "O bonded to 3 Hf, 1.7 Å deep: 535.11", "O bonded to 3 Hf, 3.2 Å deep: 535.19"], "structure": {"about": "In Å, with z along the outward normal. The atoms with lines are numbered, and the rest of the species and the slab's nearest atoms follow.", "cell_ang": [[11.87, 0.0, 0.0], [-4.945, 11.033, 0.0], [0.0, 0.0, 24.0]], "atoms": ["In1 0.00 0.00 0.00", "Cl2 -1.13 2.20 0.09", "Cl3 1.04 -1.00 1.85", "O4 -0.20 0.25 -2.27", "Hf5 -1.41 2.15 -2.61", "O6 1.78 0.92 -0.69", "Cl -2.18 -1.29 0.13", "H 2.58 0.65 -0.24", "O -1.35 1.78 -4.63", "O -2.64 0.54 -2.16", "O 0.62 2.65 -2.73", "O -1.84 4.17 -2.20", "Hf 1.78 0.84 -2.80", "Hf -1.64 -1.36 -2.44", "O -3.48 2.57 -3.46", "O 3.79 0.43 -2.21", "O 0.21 -2.16 -1.38", "H 0.02 -2.81 -0.69", "H -3.41 3.80 -0.26", "H -4.11 -3.41 -0.21", "O -0.51 -2.14 -3.93", "O 2.13 -1.13 -3.44", "O -2.48 -3.28 -2.22", "O 1.33 0.82 -5.00", "Hf -3.12 2.66 -5.53", "Hf -3.90 4.50 -2.75", "Hf -4.44 0.56 -3.07", "O 2.95 2.42 -3.65", "O -4.84 -3.47 -0.84"]}, "run_times": ["the ground state of a slab in VASP, in PBEsol and then r²SCAN and then HSE06, with its answer to a field (130 atoms): 3,753 s on 16 vCPUs (AMD EPYC).", "a core hole of a slab in VASP, in PBEsol and then r²SCAN and then HSE06, 6 runs (130 atoms): 1,836 to 2,496 s each on 16 vCPUs (AMD EPYC, Intel Xeon)."]}